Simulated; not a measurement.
{"formula": "BaAc2BeS5", "space_group": "I4/mcm", "property": "Bader charges", "method": {"name": "r²SCAN, with Bader's analysis of the density", "program": "our DFT code", "known_error": "In our tests on over 100 crystals, our DFT code's and VASP's mean charges of an element differed by 0.01 e in the median, and by about 0.3 e at most, in perchlorates, where our DFT code's match a calculation with all the electrons."}, "notes": ["Sites are numbered by element in the order of the structure's list, and are given only where an element's atoms differ by 0.05 e or more.", "A Bader charge is not an oxidation state: in a salt it's usually smaller, and in an alloy it also counts how the atoms share the space.", "Our own script averages the atoms' charges, and gives any maximum of the density on a bond between two like atoms of a non-metal or metalloid to those atoms.", "The values leave out spin–orbit coupling.", "The remaining notes are on the crystal's structure and ground state.", "The gap in r²SCAN is typically 20 to 30% too narrow, by our tests."], "structure": {"cell": {"a": 8.211, "c": 13.153}, "sites": [["Ba", "4a", 0, 0, 0.25], ["Be", "4b", 0, 0.5, 0.25], ["Ac", "8h", 0.1654, 0.6654, 0], ["S", "4c", 0, 0, 0], ["S", "16l", 0.1404, 0.6404, 0.3537]], "relaxed_in": "r²SCAN", "starting_structure": "a calculated one from the Alexandria database"}, "values": {"mean_charges_e": {"Ba": 1.53, "Be": 1.68, "Ac": 2.06, "S": -1.47}, "charges_of_unlike_sites_e": {"S1": -1.4, "S2": -1.48}, "mean_basin_volumes_Å3": {"Ba": 26.7, "Be": 2.0, "Ac": 23.4, "S": 29.3}}, "ground_state": {"method": "r²SCAN", "program": "our DFT code", "energy_above_hull_meV_per_atom": 0, "magnetic_order": "none"}, "run_times": {"this_property": ["Our DFT code, r²SCAN single point with Bader charges (18 atoms, 5×5×5 k-mesh): 41 s on 4 vCPUs (Intel Xeon)."]}}